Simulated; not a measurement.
{"reaction": "Si(NHiPr)(OMe)3 → SiH(OMe)3 + HN=CMe2", "what": "β-Hydride elimination from NHiPr in (isopropylamino)trimethoxysilane, in the gas", "ligands": {"NHiPr": "isopropylamido", "OMe": "methoxo"}, "about": "Each species is calculated as one uncharged molecule in vacuum, in its lowest form found, whatever its form in a real solid, liquid or vapour. Molecules are chosen to fill series, and some have never been made.", "series": ["β-Hydride elimination from X in Si(OMe)3X, in the gas", "β-Hydride elimination from NHiPr in Si(NHiPr)Z3, in the gas"], "method": {"program": "The DFT code, in Gaussian basis sets, with all electrons and scalar relativity (X2C).", "structures": "Shapes, conformers and spins were searched with the learned potential OrbMol-v2. The lowest few of each spin were then relaxed in PBE0-D3(BJ), which also gave the harmonic vibrations. That used x2c-TZVPPall on C and H, and the energies' basis on other atoms.", "energies": "Single points on those structures, each with a search for lower electronic states, in x2c-TZVPPall (quadruple zeta from K on) with added diffuse functions, and with no counterpoise correction. Open shells are unrestricted, and so is a singlet where that lowers it. Each species has the spin that is lowest in ωB97M-V, which is the main method. ωB97M(2) is a double hybrid.", "CCSD(T)": "On restricted Hartree–Fock orbitals, in x2c-TZVPPall, plus MP2's change on going to x2c-QZVPPall with added diffuse functions. Hf to Hg instead have cc-pwCVTZ-PP and cc-pwCVQZ-PP, with core potentials. The valence is correlated, with any shells just under it, and the rest is frozen. It isn't extrapolated to a complete basis.", "thermal_terms": "An ideal gas at 1 bar, of rigid rotors with PBE0-D3(BJ)'s unscaled harmonic vibrations. The entropy of modes under about 100 cm⁻¹ is damped by Grimme's formula. Only one conformer counts, so entropies and free energies of floppy molecules are rough. All the methods share these terms, and the spin–orbit shift.", "charges_and_bond_orders": "Intrinsic charges and spin populations come from the DFT code's own form of intrinsic atomic orbitals, and bond orders are Wiberg–Mayer indices in similar orbitals.", "spin_orbit_coupling": "Only degenerate radicals' first-order lowering is counted, from their PBE0 orbitals, or for a free atom from the DFT code's built-in PBE atom."}, "check_against_measurements": "This kind of step is unchecked, as the check had no such case. On 16 measured enthalpies of reductive elimination (of H2, CH4, SiH4 or a halogen, mostly from groups 13 and 14), ωB97M-V is off by a mean of 11 kJ/mol (3.7%), and passes the marks that were set beforehand.", "check_of_the_search": "Of 139 random reactions that were searched again, with 2.5 times the effort and other random starts, 0 of 263 species and 2 of 32 saddles came out over 4 kJ/mol lower. The largest fall in a barrier was 41 kJ/mol (13%). The reaction enthalpies moved by a mean of 0.1 kJ/mol (0.04%). That leaves out 1 whose repeat hadn't ended.", "products_less_reactants": {"enthalpy_at_298_K_kJ_per_mol": {"ωB97M-V": 155.8, "PBE0-D3(BJ)": 159.9, "r²SCAN-D4": 154.1, "ωB97M(2)": 154.2, "CCSD(T)": 153.6}, "agreement": "The 5 values agree on its sign. They span 6 kJ/mol, or 4% of ωB97M-V's.", "its_parts_kJ_per_mol": {"ωB97M-V electronic energy": 170.7, "spin–orbit shift": 0.0, "PBE0-D3(BJ) zero-point energy": -16.0, "heating to 298 K": 1.0}, "PBE0-D3(BJ)_entropy_at_298_K_J_per_mol_K": 187, "ωB97M-V_Gibbs_energy_at_1_bar_kJ_per_mol": {"298 K": 100, "500 K": 60, "700 K": 21}, "D3(BJ)_dispersion's_part_of_PBE0's_value_kJ_per_mol": 16.1}, "barrier": {"path": "One step, in the reactant's spin, in which a hydrogen moves from the ligand's β carbon to the centre, through a four-membered ring. No other mechanism was searched, and one may be faster.", "search": "It's the lowest found in 40 tries with the learned potential OrbMol-v2, refined in PBE0-D3(BJ). Only the potential's own saddle, which lies close by, was followed downhill to both sides.", "check_against_measurements": "This reaction counts as unchecked, as the check had too few cases like it. A check on 9 measured activation energies (of β-hydride elimination from alkyls of B, Al and Ga, and of the decay of SiH4, Si2H6 and GeH4) missed its marks, as only 5 gave a saddle in PBE0. With ωB97M-V added for such saddles, 9 of the same cases give one, and ωB97M-V is off by a mean of 10 kJ/mol (6.3%), and most on Si2H6, whose saddle lies under its products. Its changes between like molecules are 83% off, and too few are clear for a verdict.", "from_the_separate_reactants_to_the_saddle_without_tunnelling": {"enthalpy_at_298_K_kJ_per_mol": {"ωB97M-V": 299.1, "PBE0-D3(BJ)": 291.8, "r²SCAN-D4": 282.0, "ωB97M(2)": 303.3, "CCSD(T)": 308.0}, "agreement": "The 5 values agree on its sign. They span 26 kJ/mol, or 9% of ωB97M-V's.", "its_parts_kJ_per_mol": {"ωB97M-V electronic energy": 314.7, "spin–orbit shift": 0.0, "PBE0-D3(BJ) zero-point energy": -12.9, "heating to 298 K": -2.7}, "PBE0-D3(BJ)_entropy_at_298_K_J_per_mol_K": -22, "ωB97M-V_Gibbs_energy_at_1_bar_kJ_per_mol": {"298 K": 306, "500 K": 308, "700 K": 310}, "D3(BJ)_dispersion's_part_of_PBE0's_value_kJ_per_mol": -4.1}, "saddle_in_PBE0-D3(BJ)": {"imaginary_wavenumber_cm⁻¹": 560, "breaking": [{"bond": "C–H", "length_Å": 1.91, "order": 0.15}, {"bond": "Si–N", "length_Å": 1.874, "order": 0.51}], "forming": [{"bond": "Si–H", "length_Å": 1.636, "order": 0.52}], "moving_hydrogen's_intrinsic_charge_e": -0.29, "centre's_intrinsic_charge_e": 1.56, "atoms_Å": "Si 0.000 0.000 0.000; C -1.614 1.919 -1.906; C -0.791 2.235 -0.708; C -0.096 3.549 -0.705; N -0.985 1.543 0.403; H -2.517 2.540 -1.830; H -1.907 0.873 -1.920; H -1.094 2.177 -2.827; H 0.414 0.883 -1.314; H 0.460 3.717 0.215; H 0.586 3.596 -1.555; H -0.833 4.346 -0.840; H -0.618 1.978 1.241; C 2.713 0.271 -0.406; O 1.611 0.025 0.419; H 3.370 1.004 0.071; H 3.281 -0.652 -0.555; H 2.412 0.657 -1.386; C -1.523 -2.153 -0.744; O -0.678 -1.073 -1.065; H -1.989 -2.030 0.235; H -2.305 -2.222 -1.504; H -0.959 -3.091 -0.750; C 0.160 -1.705 2.101; O -0.496 -0.636 1.480; H -0.462 -2.062 2.926; H 0.329 -2.549 1.420; H 1.133 -1.403 2.499"}}, "rates": {"method": "Transition-state theory for this one path, with no tunnelling or recrossing. It's capped where the step or its reverse would outrun the collisions of hard spheres 5 Å across. It's the forward rate alone, in the high-pressure limit, so a small molecule at a reactor's pressure can be far slower, and a surface far faster. The rates aren't checked against measurements, and an error of 10 kJ/mol changes one 8-fold at 300 °C. The methods share their entropies, whose error can be tenfold too, and isn't in the spread.", "200 °C": {"log10_of_the_rate_per_s": {"ωB97M-V": -21.0, "PBE0-D3(BJ)": -20.2, "r²SCAN-D4": -19.1, "ωB97M(2)": -21.5, "CCSD(T)": -22.0}, "spread_across_methods_in_powers_of_ten": 2.9, "in_ωB97M-V": {"set_by": "the saddle", "ΔH_kJ_per_mol": 298, "log10_of_the_prefactor_of_exp(−ΔH/RT)_per_s": 11.9}}, "300 °C": {"log10_of_the_rate_per_s": {"ωB97M-V": -15.1, "PBE0-D3(BJ)": -14.4, "r²SCAN-D4": -13.5, "ωB97M(2)": -15.5, "CCSD(T)": -15.9}, "spread_across_methods_in_powers_of_ten": 2.4, "in_ωB97M-V": {"set_by": "the saddle", "ΔH_kJ_per_mol": 298, "log10_of_the_prefactor_of_exp(−ΔH/RT)_per_s": 12.1}}, "400 °C": {"log10_of_the_rate_per_s": {"ωB97M-V": -10.9, "PBE0-D3(BJ)": -10.4, "r²SCAN-D4": -9.6, "ωB97M(2)": -11.2, "CCSD(T)": -11.6}, "spread_across_methods_in_powers_of_ten": 2.0, "in_ωB97M-V": {"set_by": "the saddle", "ΔH_kJ_per_mol": 298, "log10_of_the_prefactor_of_exp(−ΔH/RT)_per_s": 12.2}}}, "species": [{"species": "Si(NHiPr)(OMe)3", "name": "(isopropylamino)trimethoxysilane", "formula": "C6H17NO3Si", "spin": "singlet", "starts_relaxed": {"by the learned potential": 40, "by DFT, until clearly higher": 3}, "in_PBE0-D3(BJ)": {"bonds_to_the_centre": [{"ligand": "NHiPr", "count": 1, "distances_Å": {"Si–N": 1.693}, "bond_order": 0.86, "relaxed_force_constant_N_per_m": 460, "ligand's_intrinsic_charge_e": -0.36}, {"ligand": "OMe", "count": 3, "distances_Å": {"Si–O": 1.634}, "bond_order": 0.74, "relaxed_force_constant_N_per_m": 471, "ligand's_intrinsic_charge_e": -0.47}], "angles_degrees": {"N–Si–O": [107, 108, 117], "O–Si–O": [105, 106, 115]}, "centre's_charge_e": {"intrinsic": 1.75, "Bader": 3.24}, "dipole_moment_D": 0.97, "highest_filled_level_eV": -6.83, "orbital_gap_eV": 6.62, "zero_point_energy_kJ_per_mol": 630.5, "entropy_at_298_K_J_per_mol_K": 539, "strongest_harmonic_infrared_bands_[cm⁻¹,km/mol]": [[1150, 563], [1160, 159], [1218, 260], [3019, 128], [3118, 149]], "atoms_Å": "Si 0.000 0.000 0.000; C 0.009 3.634 0.180; C -1.086 2.586 0.030; C -2.322 3.166 -0.638; N -0.623 1.413 -0.694; H 0.328 3.995 -0.802; H 0.879 3.211 0.685; H -0.341 4.494 0.757; H -1.370 2.239 1.028; H -3.111 2.416 -0.702; H -2.701 4.028 -0.087; H -2.084 3.499 -1.653; H -0.453 1.583 -1.673; C 2.644 0.411 -0.026; O 1.475 0.107 0.695; H 3.473 0.486 0.680; H 2.873 -0.370 -0.756; H 2.552 1.366 -0.554; C -0.934 -1.601 -1.940; O 0.150 -1.120 -1.181; H -1.437 -0.795 -2.482; H -0.552 -2.323 -2.664; H -1.673 -2.100 -1.306; C -0.689 -1.298 2.249; O -1.017 -0.414 1.201; H -1.504 -1.281 2.974; H -0.573 -2.322 1.882; H 0.237 -1.000 2.746"}}, {"species": "SiH(OMe)3", "name": "trimethoxysilane", "formula": "C3H10O3Si", "spin": "singlet", "starts_relaxed": {"by the learned potential": 32, "by DFT, until clearly higher": 3}, "in_PBE0-D3(BJ)": {"bonds_to_the_centre": [{"ligand": "H", "count": 1, "distances_Å": {"Si–H": 1.477}, "bond_order": 0.85, "relaxed_force_constant_N_per_m": 290, "ligand's_intrinsic_charge_e": -0.2}, {"ligand": "OMe", "count": 2, "distances_Å": {"Si–O": 1.624}, "bond_order": 0.8, "relaxed_force_constant_N_per_m": 497, "ligand's_intrinsic_charge_e": -0.45}, {"ligand": "OMe", "count": 1, "distances_Å": {"Si–O": 1.636}, "bond_order": 0.75, "relaxed_force_constant_N_per_m": 469, "ligand's_intrinsic_charge_e": -0.47}], "angles_degrees": {"H–Si–O": [106, 110, 114], "O–Si–O": [106, 108, 113]}, "centre's_charge_e": {"intrinsic": 1.57, "Bader": 3.15}, "dipole_moment_D": 1.27, "highest_filled_level_eV": -8.22, "orbital_gap_eV": 8.08, "zero_point_energy_kJ_per_mol": 360.3, "entropy_at_298_K_J_per_mol_K": 430, "strongest_harmonic_infrared_bands_[cm⁻¹,km/mol]": [[875, 225], [897, 215], [1148, 541], [1218, 302], [3023, 134]], "atoms_Å": "Si 0.000 0.000 0.000; H 0.276 -0.875 -1.157; C 1.457 1.952 1.131; O 1.268 1.010 0.096; H 0.607 2.637 1.208; H 2.352 2.531 0.902; H 1.593 1.454 2.094; C -1.751 1.474 -1.395; O -1.428 0.768 -0.219; H -1.520 0.891 -2.294; H -1.207 2.421 -1.449; H -2.820 1.685 -1.387; C -1.235 -1.589 1.790; O -0.129 -0.802 1.408; H -1.082 -1.913 2.819; H -1.325 -2.478 1.158; H -2.165 -1.020 1.731"}}, {"species": "HN=CMe2", "name": "2-propanimine", "formula": "C3H7N", "smiles": "CC(C)=N", "spin": "singlet"}], "run_times": ["search over shapes, conformers and spins, with the learned potential OrbMol-v2, 3 runs (11 to 28 atoms): 27 to 139 s each on 4 vCPUs (AMD EPYC).", "PBE0-D3(BJ) relaxations and vibrations, in the DFT code (28 atoms): 136 s on 16 vCPUs (AMD EPYC).", "single points in four functionals, with PBE0's charges and bond orders, in the DFT code, 2 runs (28 atoms): 135 s each on 16 vCPUs (AMD EPYC).", "PBE0-D3(BJ) relaxations and vibrations, in the DFT code (17 atoms): 52 s on 8 vCPUs (AMD EPYC).", "single points in four functionals, with PBE0's charges and bond orders, in the DFT code (17 atoms): 43 s on 8 vCPUs (AMD EPYC).", "PBE0-D3(BJ) relaxations and vibrations, in the DFT code (11 atoms): 34 s on 4 vCPUs (AMD EPYC).", "single points in four functionals, with PBE0's charges and bond orders, in the DFT code (11 atoms): 56 s on 4 vCPUs (AMD EPYC).", "CCSD(T) in a triple-zeta basis, and MP2 in a quadruple-zeta one, in the DFT code, 2 runs (28 atoms): 36 to 39 s each on one H200.", "CCSD(T) in a triple-zeta basis, and MP2 in a quadruple-zeta one, in the DFT code (17 atoms): 108 s on 16 vCPUs (AMD EPYC).", "CCSD(T) in a triple-zeta basis, and MP2 in a quadruple-zeta one, in the DFT code (11 atoms): 25 s on 8 vCPUs (AMD EPYC).", "search for the saddle point, with the learned potential OrbMol-v2 (28 atoms): 639 s on 4 vCPUs (AMD EPYC).", "PBE0-D3(BJ) saddle search and vibrations, in the DFT code (28 atoms): 138 s on 16 vCPUs (AMD EPYC)."]}